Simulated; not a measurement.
{"formula": "K4LaPu3O12", "space_group": "I4/mmm", "property": "relaxed structure and formation energy", "method": {"name": "r²SCAN", "program": "dft", "known_error": "On compounds of Pa to Cm in our tests, with or without rVV10, it missed over 50 measured formation enthalpies by 0.07 to 0.08 eV per atom and 147 volumes by 2.2% on average."}, "notes": ["A learned potential took the relaxation's first steps, and DFT finished it. No distortion of lower symmetry was looked for, except any that an order of spins or orbitals brings, so the crystal may be unstable against one.", "The values with spin–orbit coupling rest on a further run, with no atom moved and the spins started along c. All the others leave it out. With Pa to Cm we haven't tested the coupling's effect on the formation energy against measurement, and it can differ much between functionals and between programs.", "The hull is built from a list of measured and predicted phases of these elements, in the same method. Most of those were relaxed by a learned potential and then loosely by DFT, which in a few left the potential's cell as it was.", "In our tests the cohesive energies of Th to Cm missed by up to 1 eV per atom.", "The density takes Pu's mass number as 244.", "A label such as Pu1 counts that element's sites, in the structure's order.", "The formation energy is relative to bcc K, double hcp La, distorted δ-Pu (not its usual form, antiferromagnetic in r²SCAN, unlike the real metal) and O₂ molecules.", "Our list of phases has no other structure of this formula, so none was compared.", "A partly filled 5f shell has several states in r²SCAN, and a calculation can end in one that is up to 0.1 eV per atom above the lowest, with another gap and another ranking of the magnetic orders. An order of the 5f electrons can distort a crystal far more here than it really does: in our tests it strained a cubic one by 3.5%.", "The moments on plutonium are the spins alone, without the orbital moment, which opposes the spin and is usually as large or larger. The real moments on plutonium, and their order, may be quite different, or they may vanish.", "Plutonium has no stable isotope, so this crystal is radioactive.", "Its two gaps alone don't show whether spin–orbit coupling has inverted the bands.", "With spin–orbit coupling a gap in r²SCAN is usually too narrow, unless the bands are inverted, so it needn't be nearer the real one than the gap without.", "r²SCAN can choose the wrong magnetic order, or give one to a crystal that really has none."], "caution": "Some of these results are doubtful; see the notes after them.", "structure": {"cell": {"a": 8.656, "c": 8.65}, "sites": [["K", "8f", 0.25, 0.25, 0.25], ["La", "2a", 0, 0, 0], ["Pu", "2b", 0, 0, 0.5], ["Pu", "4c", 0, 0.5, 0], ["O", "4d", 0, 0.5, 0.25], ["O", "4e", 0, 0, 0.2704], ["O", "8i", 0.2732, 0, 0], ["O", "8j", 0.2669, 0.5, 0]], "relaxed_in": "r²SCAN", "before_relaxation": {"source": "a calculated one from the Alexandria database", "space_group": "Im-3m", "cell": {"a": 8.684}, "sites": [["K", "8c", 0.25, 0.25, 0.25], ["La", "2a", 0, 0, 0], ["Pu", "6b", 0, 0.5, 0.5], ["O", "12d", 0.25, 0, 0.5], ["O", "12e", 0.2717, 0, 0]]}}, "values": {"formation_energy_eV_per_atom": -2.735, "energy_above_hull_meV_per_atom": 37, "cohesive_energy_eV_per_atom": 5.29, "band_gap_eV": 0.59, "density_g_per_cm3": 6.25, "volume_Å3_per_atom": 16.2, "magnetic_order": "ferrimagnetic", "kind_of_order_is_decided_in_this_method": true, "net_moment_μB_per_formula_unit": 5.0, "formation_energy_with_spin_orbit_eV_per_atom": -2.797, "band_gap_with_spin_orbit_eV": 0.19, "dimensions_of_bonding": 3, "is_polar": false, "nearest_neighbours_Å": {"Pu–O": 1.96, "La–O": 2.34, "K–O": 3.06}, "neighbours": {"K": "12 O (6 at 3.06 and 6 at 3.07 Å) [KO₁₂ cuboctahedron]", "La": "6 O (2 at 2.34 and 4 at 2.37 Å) [LaO₆ octahedron]", "Pu1": "6 O (2 at 1.99 and 4 at 2.02 Å) [PuO₆ octahedron]", "Pu2": "6 O (2 at 1.96, 2 at 2.16 and 2 at 2.31 Å) [PuO₆ octahedron, uneven bonds]", "O1": "2 Pu at 2.16 Å (180° apart) and 4 K at 3.06 Å", "O2 and O3": "1 Pu at 1.96 to 1.99 Å, 1 La at 2.34 to 2.37 Å and 4 K at 3.07 Å", "O4": "2 Pu at 2.02 and 2.31 Å (180° apart) and 4 K at 3.06 Å"}, "shortest_distances_of_other_pairs_Å": {"K–La": 3.75, "K–Pu": 3.75}, "lowest_mixture_of_other_formulas": [{"formula": "K2PuO4", "space_group": "I4/mmm", "share_of_atoms": 0.7, "formation_energy_eV_per_atom": -2.475, "structure_is_from": "the Materials Project"}, {"formula": "LaPuO4", "space_group": "R-3m", "share_of_atoms": 0.3, "formation_energy_eV_per_atom": -3.467, "structure_is_by_analogy": true}], "energy_above_that_mixture_meV_per_atom": 37}, "notes_on_the_results": {"notes": ["The crystal's relaxation began in space group Im-3m with 20 atoms in the primitive cell, and didn't keep that symmetry.", "Through its 6 O, La shares corners with 6 Pu. Through its 6 O, each Pu shares corners with 2 La and 4 Pu (Pu–O–Pu 180°). That count leaves out K.", "The starting structure's symmetry leaves electrons in a partly filled degenerate level, so strains that split it were tried too, and led to this state.", "Spin–orbit coupling, which the search of orders leaves out, splits an f shell's levels by itself, so the real crystal may gain nothing by distorting.", "Whether the band gap is direct is left open, since the calculated cell is nearly 4 copies of a smaller one, whose bands it folds together. r²SCAN puts the filled 5f levels of plutonium too high and the empty ones too low, so the real gap may be much wider than r²SCAN's, as it was by 1.5 to 2 eV in our tests of three dioxides."]}, "run_times": {"relaxation_and_ground_state": ["The learned potential PET-OMat, first guess at the structure, which DFT may not use (20 atoms): 9 s on 4 vCPUs (Intel Xeon).", "r²SCAN single point, 19 runs: from 21 s (20 atoms, 4×4×4 k-mesh, light settings) to 5.1 min (20 atoms, 32 k-points, spin-polarised, light settings) on 4 vCPUs (Intel Xeon), summing to 22 min.", "r²SCAN single point, 21 runs (spin-polarised): from 12 s to 99 s (both of those: 40 atoms, 32 k-points, light settings) on 16 vCPUs (Intel Xeon), summing to 16 min.", "r²SCAN relaxation, 6 runs (spin-polarised): from 39 s (20 atoms, 4×4×4 k-mesh, 4 steps) to 4.4 min (40 atoms, 36 k-points, 10 steps) on 16 vCPUs (Intel Xeon), summing to 16 min.", "r²SCAN relaxation, unconverged (20 atoms, 5×5×5 k-mesh, spin-polarised, 27 steps): 14 min on 16 vCPUs (Intel Xeon).", "r²SCAN single point with band energies, 4 runs (20 atoms, spin-polarised): from 26 s (32 k-points, bands at 13 k-points) to 40 s (108 k-points, bands at 17 k-points) on 16 vCPUs (Intel Xeon), summing to 2.3 min.", "r²SCAN+SOC single point with band energies, 2 runs (20 atoms, 32 k-points): 1.9 min (bands at 13 k-points) and 5.5 min (with a search for the band edges over many further k-points) on 16 vCPUs (Intel Xeon).", "Together these used 16 vCPU-hours."]}}